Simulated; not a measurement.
{"formula": "BN", "space_group": "P6_3/mmc", "property": "core-level binding energy in X-ray photoemission", "of": {"line": "B 1s"}, "method": {"name": "HSE06 without the valence electrons' spin–orbit coupling, with a core electron taken out of one atom in a supercell of 96 atoms, and the valence electrons relaxed (ΔSCF)", "program": "dft", "known_error": "In our tests without moments, this calculation in HSE06 missed 25 measured lines of B to Ti by 0.45 eV on average, mostly on the low side."}, "notes": ["The hole leaves the supercell charged. The DFT code adds 0.41 eV for its periodic images, with the electrons' permittivity of 2.3 to 4.3 that it gives in r²SCAN.", "Counted from the valence band's top, an energy tells as much of that top as of the atom's charge, and a spectrum that is counted from the Fermi level would lie higher.", "The energies are the calculation's own, with no measured line to set their scale. In the supercell, the DFT code's search for a lower state of the electrons was off. Satellites, vibrations and surfaces are left out.", "The remaining notes are on the crystal's structure and ground state.", "The gap in r²SCAN+rVV10 is typically 20 to 30% too narrow, by our tests."], "structure": {"cell": {"a": 2.499, "c": 7.006}, "sites": [["B", "2c", "1/3", "2/3", 0.25], ["N", "2b", 0, 0, 0.25]], "relaxed_in": "r²SCAN+rVV10", "starting_structure": "a calculated one from the Materials Project"}, "values": {"binding_energy_from_the_valence_band_top_eV": 188.08, "counted_from": "the valence band's top"}, "ground_state": {"method": "r²SCAN+rVV10", "program": "dft", "energy_above_hull_meV_per_atom": 14, "magnetic_order": "none"}, "notes_on_the_results": {"notes": ["The same calculation in plain r²SCAN gives 188.91 eV. Part of that difference is the core's own, and alike in all of the element's crystals.", "The remaining notes are on the crystal's structure and ground state.", "The crystal lies 14 meV per atom above another structure of this formula, a measured one (COD 9008997) in space group P6_3/mmc too but with its atoms arranged differently."]}, "run_times": {"this_property": ["HSE06 single point (4 atoms, 192 k-points): 3 s on 16 vCPUs (AMD EPYC).", "r²SCAN DFPT permittivity and Born charges with their ground state (4 atoms, 324 k-points, 324-point k-mesh for the density and further k-points of its own for the field's response): 4 s on 4 vCPUs (AMD EPYC).", "pydefect, image-charge correction: 2 s on 4 vCPUs (AMD EPYC).", "HSE06 ΔSCF core-level binding energy from a ground state and a spin-polarised core-hole run (96 atoms, 2×2×2 k-mesh): 6.7 min on 32 vCPUs (Intel Xeon).", "r²SCAN+rVV10 single point (4 atoms, 192 k-points): 2 s on 4 vCPUs (AMD EPYC).", "r²SCAN single point (4 atoms, 192 k-points): 2 s on 4 vCPUs (AMD EPYC).", "r²SCAN ΔSCF core-level binding energy from a ground state and a spin-polarised core-hole run (96 atoms, 2×2×2 k-mesh): 26 s on 16 vCPUs (AMD EPYC).", "Together these used 3.7 vCPU-hours."]}}